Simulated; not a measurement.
{"material": "amorphous SiO₂/largely crystalline HfO₂ with an oxide layer of 50% Ga and 50% Ti", "family": "dipole layers between amorphous silica and largely crystalline hafnia", "design": {"dopant": "Ga", "codopant": "Ti", "share": 50}, "added_cations_1e14_per_cm2": {"Ga": 3.63, "Ti": 3.63}, "method": "Learned potentials made this structure. NEP89 quenched the two films, and PET-MAD relaxed them, and then, with every mass set to 25 u, melted the middle of the stack at 5000 K, held it at 3200 K for 4.5 ps, cooled it to 1400 K in 9 ps and then to 100 K, and relaxed it. r²SCAN at 500 eV (PAW, Γ point, dipole correction) then relaxed it for up to 12 steps, towards 0.12 eV/Å. Atoms tagged 0 stayed where the potentials put them, and those tagged 2 moved as one body. The undoped stacks' and crystalline oxides' values were calculated beforehand in the DFT code, with the same PAW files. A threshold shift is the vacuum step of a blank, which is the same stack with a layer of HfO₂, less this stack's.", "check_against_measurements": "This method missed its check: for six elements, differences between mean shifts were 0.32 V off, where 0.25 was allowed and predicting no change gives 0.44. That supports a large change's direction, and not its size. The other quantities are unchecked. No measured shift was compared for Ga. Measured with Ti alone, in other stacks: about +0.25 V for 1 nm of its oxide (Maeng et al., Applied Physics Letters 96, 082905, 2010).", "limits": "There is no silicon channel, gate metal or fixed charge, and the layer was put at the interface by hand. The potentials have no explicit long-range electrostatics. PET-MAD's energies favour large dipoles more than r²SCAN's do, so it probably exaggerates differences between layers. The slab's free faces can set its gap. The melt's height is fixed by an assumed volume for each oxide, which the added thickness mostly repeats.", "note": "This is one small glass. Its step scatters from glass to glass by 0.6 to 1.2 V, depending on the layer, so only the mean of many is a prediction. A state's shares are as the DFT code divides it among the atoms, and another division would give other shares.", "zero_of_the_shifts": "The blank only adds HfO₂ to HfO₂, which should shift nothing, yet its vacuum step lies 0.26 ± 0.05 V from that of the stack with no layer, for an unknown cause. So the zero of these shifts is unsure by about that much, and those from the blank were mostly more negative than the measured ones.", "threshold_shift_of_all_cells_V": {"mean": 0.102, "standard_error": 0.063, "cells": 127, "mean_from_the_stack_with_no_layer": 0.364}, "r2SCAN": {"vacuum_step_hafnia_less_silica_eV": -1.771, "slab_gap_eV": 3.2, "highest_filled_state_shares": {"Si": 0.0, "O": 0.95, "Hf": 0.05, "Ga": 0.0, "Ti": 0.0}, "lowest_empty_state_shares": {"Si": 0.0, "O": 0.19, "Hf": 0.01, "Ga": 0.0, "Ti": 0.79}, "threshold_shift_V": 0.291, "largest_force_left_eV_per_angstrom": 0.117, "dopants": {"Ga": {"effective_coordination_number": 4.3, "oxygen_bond_angstrom": 1.89, "share_of_its_oxygens_on_Si": 0.27, "share_of_its_oxygens_on_Hf": 0.6}, "Ti": {"effective_coordination_number": 4.36, "oxygen_bond_angstrom": 1.875, "share_of_its_oxygens_on_Si": 0.38, "share_of_its_oxygens_on_Hf": 0.38}}, "Si_O_Si_bridges": 42, "oxygens_on_one_Si": 12, "O_O_bonds": 0}, "structure_from_the_learned_potentials": {"cell_angstrom": [10.5, 10.5, 29.0], "elements": "Si O Si O O O O O O Si O O Si O O O Si O O O Si O O O Si O O O O O Si O Si Si Si Si Si Si O O O O O Si Si O O O Si O O Si O Si Si O O Si O Si O O O O Si O O O O O Si O O Hf O O O O O O O O Hf Hf O Hf O O Hf O O O O O O O O O Hf Hf Hf Hf Hf Hf Hf O Hf O O O O O Hf Hf Hf Hf O O O Hf O O O Hf O O O Hf O O O O O Hf Hf O O O O Hf O Hf O O O O O Ga O O O O O O Ga O Ti O O O Ga Ga Ti Ti O Ti", "tags": "0010100110000100011111110000010100001110001101101101011001100100011011102112212211121121212121122212121112211112112122112222112222121221121212211111111111111111111111", "positions_angstrom": [[4.132, 8.754, 6.058], [2.688, 8.373, 5.356], [9.987, 8.91, 13.334], [7.721, 10.191, 6.419], [0.647, 9.523, 12.304], [3.812, 10.216, 6.666], [1.936, 1.716, 6.176], [4.135, 3.076, 10.326], [5.886, 8.556, 11.37], [5.612, 3.394, 6.77], [0.353, 2.418, 8.266], [10.269, 0.332, 6.772], [8.254, 7.881, 8.594], [9.104, 2.408, 10.465], [8.756, 3.938, 8.028], [3.432, 5.638, 8.476], [9.342, 2.672, 8.86], [1.601, 3.488, 10.213], [0.653, 4.95, 12.325], [6.456, 2.176, 10.664], [4.274, 8.176, 11.349], [6.739, 4.708, 10.333], [7.701, 0.06, 11.228], [1.462, 6.174, 10.081], [0.407, 1.832, 6.728], [3.043, 1.366, 8.446], [9.001, 9.326, 8.576], [4.945, 4.82, 6.347], [0.233, 7.231, 5.678], [8.559, 8.62, 12.584], [9.237, 6.753, 6.116], [3.601, 7.825, 9.905], [8.638, 3.799, 6.402], [2.546, 6.866, 9.101], [3.883, 5.871, 6.921], [1.753, 7.31, 6.204], [0.743, 4.832, 10.71], [6.305, 10.064, 15.098], [3.352, 9.361, 11.945], [9.83, 2.774, 5.901], [2.514, 5.866, 6.026], [5.71, 3.415, 8.374], [7.428, 0.786, 15.388], [2.1, 10.374, 12.188], [7.04, 8.724, 6.2], [3.958, 4.481, 13.622], [2.256, 1.057, 11.025], [8.46, 1.379, 8.382], [5.723, 3.426, 9.971], [9.487, 2.227, 15.504], [4.424, 7.41, 6.946], [8.145, 5.57, 10.644], [5.634, 8.903, 5.396], [4.024, 6.103, 13.669], [7.861, 1.674, 11.252], [9.16, 6.843, 7.739], [8.917, 5.226, 5.688], [2.735, 2.256, 9.957], [7.996, 7.072, 9.964], [3.354, 1.25, 6.877], [6.888, 8.104, 7.722], [9.645, 4.937, 10.193], [7.098, 3.296, 6.105], [4.581, 2.198, 6.366], [8.854, 0.055, 7.532], [10.428, 7.347, 13.92], [6.421, 9.835, 13.501], [1.863, 7.658, 7.823], [8.219, 5.757, 12.231], [4.051, 6.824, 12.251], [7.133, 9.339, 12.151], [8.114, 7.74, 5.453], [9.215, 1.605, 23.59], [2.796, 0.234, 15.565], [8.034, 5.04, 19.945], [6.406, 1.603, 23.64], [9.216, 5.108, 23.587], [0.426, 3.334, 17.729], [1.476, 3.354, 21.828], [3.971, 8.604, 23.591], [8.379, 8.658, 19.89], [0.054, 4.967, 19.626], [1.824, 8.687, 18.152], [0.01, 10.352, 23.216], [9.022, 4.465, 14.622], [4.334, 3.316, 19.553], [3.966, 1.61, 23.586], [5.364, 5.148, 19.661], [7.843, 1.605, 22.117], [5.36, 1.609, 19.86], [4.007, 6.853, 21.631], [3.06, 6.821, 17.78], [9.222, 8.606, 23.59], [5.49, 8.491, 19.477], [3.129, 10.444, 17.858], [3.963, 5.108, 23.591], [6.405, 5.103, 23.641], [4.001, 3.361, 21.631], [6.878, 5.119, 18.236], [5.26, 6.854, 23.216], [7.065, 8.601, 17.92], [2.594, 5.105, 22.115], [9.385, 3.276, 19.309], [9.393, 6.739, 19.552], [4.266, 6.863, 19.525], [6.726, 3.355, 21.827], [0.013, 6.854, 23.212], [8.768, 1.492, 17.896], [6.747, 8.79, 15.988], [8.016, 1.704, 20.063], [0.685, 10.04, 19.006], [9.252, 3.353, 21.633], [1.565, 5.085, 18.298], [1.586, 1.606, 18.4], [7.843, 5.105, 22.116], [4.445, 10.35, 19.506], [9.255, 10.353, 21.632], [1.156, 5.105, 23.638], [8.045, 2.135, 12.811], [9.319, 0.051, 19.409], [1.156, 1.603, 23.644], [6.412, 8.606, 23.642], [6.729, 10.353, 21.824], [5.255, 3.355, 23.214], [2.953, 8.574, 19.899], [6.189, 10.468, 18.2], [6.731, 6.856, 21.83], [5.263, 10.353, 23.215], [1.479, 10.355, 21.828], [4.005, 10.351, 21.633], [0.589, 7.183, 18.622], [9.256, 6.856, 21.63], [2.81, 3.342, 18.242], [2.598, 8.606, 22.116], [2.592, 1.605, 22.117], [2.894, 1.487, 19.992], [2.816, 5.259, 19.96], [1.482, 6.856, 21.822], [0.878, 0.732, 16.6], [0.006, 3.353, 23.217], [8.516, 4.154, 17.545], [7.847, 8.605, 22.118], [1.162, 8.603, 23.639], [8.897, 9.61, 17.513], [6.222, 3.148, 14.917], [0.706, 5.545, 16.345], [5.264, 6.567, 14.654], [6.856, 1.645, 18.518], [3.358, 2.164, 15.598], [2.272, 0.414, 13.699], [0.139, 1.782, 19.78], [2.869, 6.614, 14.748], [6.006, 3.244, 18.101], [9.8, 9.861, 14.652], [9.884, 4.038, 16.228], [1.766, 8.666, 16.107], [7.903, 2.543, 14.535], [4.722, 10.289, 15.396], [4.309, 4.752, 16.439], [8.142, 6.806, 18.015], [1.164, 7.066, 15.324], [9.676, 5.513, 13.247], [4.388, 6.495, 16.26], [9.502, 0.427, 16.177], [5.67, 6.768, 17.604], [4.452, 3.472, 15.093]]}, "structure_after_r2SCAN": {"cell_angstrom": [10.5, 10.5, 29.0], "elements": "Si O Si O O O O O O Si O O Si O O O Si O O O Si O O O Si O O O O O Si O Si Si Si Si Si Si O O O O O Si Si O O O Si O O Si O Si Si O O Si O Si O O O O Si O O O O O Si O O Hf O O O O O O O O Hf Hf O Hf O O Hf O O O O O O O O O Hf Hf Hf Hf Hf Hf Hf O Hf O O O O O Hf Hf Hf Hf O O O Hf O O O Hf O O O Hf O O O O O Hf Hf O O O O Hf O Hf O O O O O Ga O O O O O O Ga O Ti O O O Ga Ga Ti Ti O Ti", "tags": "0010100110000100011111110000010100001110001101101101011001100100011011102112212211121121212121122212121112211112112122112222112222121221121212211111111111111111111111", "positions_angstrom": [[4.132, 8.754, 6.058], [2.688, 8.373, 5.356], [10.099, 9.039, 13.181], [7.721, 10.191, 6.419], [0.753, 9.618, 12.152], [3.812, 10.216, 6.666], [1.936, 1.716, 6.176], [4.151, 3.121, 10.315], [5.983, 8.735, 11.215], [5.612, 3.394, 6.77], [0.353, 2.418, 8.266], [10.269, 0.332, 6.772], [8.254, 7.881, 8.594], [9.157, 2.494, 10.454], [8.756, 3.938, 8.028], [3.432, 5.638, 8.476], [9.342, 2.672, 8.86], [1.624, 3.56, 10.157], [0.69, 4.993, 12.306], [6.482, 2.222, 10.669], [4.381, 8.298, 11.176], [6.757, 4.741, 10.321], [7.876, 0.158, 11.102], [1.48, 6.236, 10.116], [0.407, 1.832, 6.728], [3.043, 1.366, 8.446], [9.001, 9.326, 8.576], [4.945, 4.82, 6.347], [0.233, 7.231, 5.678], [8.671, 8.697, 12.452], [9.237, 6.753, 6.116], [3.631, 7.895, 9.79], [8.638, 3.799, 6.402], [2.546, 6.866, 9.101], [3.883, 5.871, 6.921], [1.753, 7.31, 6.204], [0.76, 4.875, 10.692], [6.534, 10.34, 14.92], [3.449, 9.447, 11.821], [9.83, 2.774, 5.901], [2.514, 5.866, 6.026], [5.71, 3.415, 8.374], [7.656, 1.036, 15.247], [2.193, 10.457, 12.056], [7.04, 8.724, 6.2], [4.144, 4.648, 13.465], [2.275, 1.134, 10.928], [8.46, 1.379, 8.382], [5.738, 3.462, 9.963], [9.761, 2.457, 15.273], [4.424, 7.41, 6.946], [8.157, 5.605, 10.634], [5.634, 8.903, 5.396], [4.26, 6.264, 13.478], [7.916, 1.761, 11.216], [9.16, 6.843, 7.739], [8.917, 5.226, 5.688], [2.755, 2.325, 9.896], [7.989, 7.105, 9.97], [3.354, 1.25, 6.877], [6.888, 8.104, 7.722], [9.666, 5.01, 10.185], [7.098, 3.296, 6.105], [4.581, 2.198, 6.366], [8.854, 0.055, 7.532], [10.58, 7.507, 13.775], [6.617, 10.05, 13.336], [1.863, 7.658, 7.823], [8.228, 5.82, 12.218], [4.26, 6.921, 12.04], [7.263, 9.45, 12.002], [8.114, 7.74, 5.453], [9.576, 1.935, 23.333], [3.024, 0.469, 15.36], [8.376, 5.363, 19.71], [6.767, 1.933, 23.383], [9.577, 5.438, 23.33], [0.756, 3.607, 17.479], [1.837, 3.684, 21.571], [4.333, 8.934, 23.334], [8.701, 8.961, 19.659], [0.39, 5.274, 19.363], [2.136, 8.98, 17.912], [0.372, 10.682, 22.96], [9.134, 4.69, 14.55], [4.68, 3.615, 19.305], [4.328, 1.94, 23.329], [5.703, 5.446, 19.435], [8.205, 1.935, 21.86], [5.707, 1.914, 19.622], [4.368, 7.183, 21.374], [3.371, 7.132, 17.524], [9.583, 8.936, 23.333], [5.818, 8.797, 19.237], [3.429, 10.728, 17.608], [4.324, 5.438, 23.334], [6.766, 5.433, 23.384], [4.362, 3.691, 21.374], [7.21, 5.413, 18.018], [5.622, 7.184, 22.96], [7.362, 8.886, 17.705], [2.956, 5.436, 21.858], [9.729, 3.579, 19.092], [9.722, 7.048, 19.296], [4.592, 7.16, 19.267], [7.088, 3.685, 21.57], [0.374, 7.184, 22.955], [9.076, 1.752, 17.65], [6.919, 9.039, 15.797], [8.357, 2.035, 19.811], [0.999, 10.312, 18.792], [9.614, 3.683, 21.376], [1.894, 5.387, 18.037], [1.915, 1.905, 18.15], [8.204, 5.435, 21.859], [4.772, 10.662, 19.253], [9.616, 10.683, 21.376], [1.518, 5.435, 23.381], [8.127, 2.271, 12.746], [9.648, 0.344, 19.165], [1.517, 1.934, 23.387], [6.774, 8.936, 23.385], [7.091, 10.684, 21.568], [5.617, 3.685, 22.958], [3.289, 8.881, 19.644], [6.502, 10.774, 17.961], [7.092, 7.186, 21.573], [5.624, 10.683, 22.958], [1.841, 10.685, 21.571], [4.367, 10.681, 21.377], [0.898, 7.482, 18.352], [9.617, 7.186, 21.373], [3.125, 3.655, 18.034], [2.96, 8.936, 21.86], [2.953, 1.935, 21.86], [3.243, 1.791, 19.729], [3.146, 5.604, 19.705], [1.843, 7.186, 21.566], [1.126, 0.961, 16.404], [0.368, 3.683, 22.96], [8.833, 4.412, 17.354], [8.209, 8.935, 21.861], [1.524, 8.933, 23.383], [9.176, 9.877, 17.292], [6.401, 3.38, 14.815], [0.995, 5.793, 16.112], [5.537, 6.735, 14.409], [7.196, 1.945, 18.255], [3.474, 2.431, 15.463], [2.407, 0.548, 13.535], [0.482, 2.075, 19.528], [3.144, 6.863, 14.54], [6.325, 3.542, 17.856], [9.951, 10.035, 14.46], [10.18, 4.255, 16.021], [2.035, 8.923, 15.86], [8.091, 2.8, 14.427], [4.964, 10.63, 15.188], [4.542, 5.026, 16.254], [8.451, 7.1, 17.776], [1.435, 7.309, 15.098], [9.751, 5.715, 13.157], [4.708, 6.766, 16.033], [9.776, 0.676, 15.95], [5.967, 7.032, 17.388], [4.632, 3.693, 14.957]]}, "run_times": ["melt and quench of 2 cells with the learned potential PET-MAD, 64 runs (166 atoms): 3,446 to 5,649 s each on 4 vCPUs (AMD EPYC).", "r²SCAN relaxation, 128 runs (166 atoms): 92 to 744 s each on 16 vCPUs (AMD EPYC, Intel Xeon).", "HSE06 single point, 4 runs (166 atoms): 446 to 1,304 s each on 16 vCPUs (AMD EPYC, Intel Xeon)."]}